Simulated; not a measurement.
{"formula": "Ba8Ti3Nb4O24", "space_group": "P3m1", "property": "relaxed structure and formation energy", "method": {"name": "r²SCAN", "program": "dft", "known_error": "On oxides and halides in our tests, it missed measured formation enthalpies by 0.07 eV per atom and volumes by 1% on average. Its competing phases and elements may have used any of our builds. Put on one zero, their energies agreed within 0.13 meV per atom in nine of ten, but about one magnetic run in fifty ended in another state."}, "notes": ["A learned potential took the relaxation's first steps, and DFT finished it. No distortion of lower symmetry was looked for, except any that an order of spins or orbitals brings, so the crystal may be unstable against one.", "The hull is built from a list of measured and predicted phases of these elements, in the same method. Most of those were relaxed by a learned potential and then loosely by DFT, which in a few left the potential's cell as it was.", "In our tests the cohesive energies of 22 transition metals missed by 0.4 eV per atom on average, and a compound carries its elements' errors in proportion.", "A label such as Ba1 counts that element's sites, in the structure's order.", "The formation energy is relative to bcc Ba, ω-Ti (lower in r²SCAN than its usual form), bcc Nb and O₂ molecules.", "Our list of phases has no other structure of this formula, so none was compared.", "The relaxed crystal is itself among the listed phases, one from the Materials Project.", "The gap in r²SCAN is typically 20 to 30% too narrow, by our tests."], "structure": {"cell": {"a": 5.78, "c": 19.007}, "sites": [["Ba", "1a", 0, 0, 0], ["Ba", "1a", 0, 0, 0.2274], ["Ba", "1a", 0, 0, 0.5985], ["Ba", "1b", "1/3", "2/3", 0.0988], ["Ba", "1b", "1/3", "2/3", 0.4857], ["Ba", "1b", "1/3", "2/3", 0.7122], ["Ba", "1c", "2/3", "1/3", 0.3537], ["Ba", "1c", "2/3", "1/3", 0.8611], ["Ti", "1a", 0, 0, 0.4162], ["Ti", "1c", "2/3", "1/3", 0.531], ["Ti", "1c", "2/3", "1/3", 0.6717], ["Nb", "1a", 0, 0, 0.79], ["Nb", "1b", "1/3", "2/3", 0.2929], ["Nb", "1b", "1/3", "2/3", 0.9177], ["Nb", "1c", "2/3", "1/3", 0.1583], ["O", "3d", 0.1661, 0.8339, 0.3559], ["O", "3d", 0.1647, 0.8353, 0.841], ["O", "3d", 0.4918, 0.5082, 0.9666], ["O", "3d", 0.4964, 0.5036, 0.2356], ["O", "3d", 0.5188, 0.4812, 0.5985], ["O", "3d", 0.831, 0.169, 0.1146], ["O", "3d", 0.8336, 0.1664, 0.7221], ["O", "3d", 0.8356, 0.1644, 0.4744]], "relaxed_in": "r²SCAN", "before_relaxation": {"source": "a calculated one from the Materials Project", "space_group": "P3m1", "cell": {"a": 5.855, "c": 19.201}, "sites": [["Ba", "1a", 0, 0, 0], ["Ba", "1a", 0, 0, 0.2271], ["Ba", "1a", 0, 0, 0.5992], ["Ba", "1b", "1/3", "2/3", 0.0989], ["Ba", "1b", "1/3", "2/3", 0.4864], ["Ba", "1b", "1/3", "2/3", 0.7141], ["Ba", "1c", "2/3", "1/3", 0.3537], ["Ba", "1c", "2/3", "1/3", 0.8638], ["Ti", "1a", 0, 0, 0.4164], ["Ti", "1c", "2/3", "1/3", 0.532], ["Ti", "1c", "2/3", "1/3", 0.6728], ["Nb", "1a", 0, 0, 0.791], ["Nb", "1b", "1/3", "2/3", 0.2927], ["Nb", "1b", "1/3", "2/3", 0.9189], ["Nb", "1c", "2/3", "1/3", 0.1574], ["O", "3d", 0.1652, 0.8348, 0.3559], ["O", "3d", 0.1648, 0.8352, 0.8429], ["O", "3d", 0.492, 0.508, 0.9685], ["O", "3d", 0.4967, 0.5033, 0.2349], ["O", "3d", 0.5192, 0.4808, 0.5995], ["O", "3d", 0.8316, 0.1684, 0.1132], ["O", "3d", 0.833, 0.167, 0.7234], ["O", "3d", 0.8356, 0.1644, 0.4749]]}}, "values": {"formation_energy_eV_per_atom": -3.266, "energy_above_hull_meV_per_atom": 20, "cohesive_energy_eV_per_atom": 6.45, "band_gap_eV": 2.5, "gap_is_direct": true, "least_direct_gap_eV": 2.5, "density_g_per_cm3": 6.03, "volume_Å3_per_atom": 14.1, "magnetic_order": "none", "dimensions_of_bonding": 3, "is_polar": true, "nearest_neighbours_Å": {"Nb–O": 1.84, "Ti–O": 1.93, "Ba–O": 2.66}, "neighbours": {"Ba1": "12 O (3 at 2.76, 6 at 2.96 and 3 at 3.44 Å) [BaO₁₂ cuboctahedron]", "Ba2, Ba3 and Ba7": "12 O at 2.73 to 2.96 Å", "Ba4": "12 O (6 at 2.91, 3 at 2.97 and 3 at 3.07 Å) [BaO₁₂ anticuboctahedron]", "Ba5, Ba6 and Ba8": "12 O at 2.66 to 3.13 Å [BaO₁₂ cuboctahedron]", "Ti1, Ti2 and Ti3": "6 O at 1.93 to 2.03 Å [TiO₆ octahedron, angles 78 to 97°]", "Nb1 and Nb2": "6 O at 1.91 to 2.11 Å [NbO₆ octahedron, uneven bonds, angles 86 to 97°]", "Nb3 and Nb4": "6 O (3 at 1.84 and 3 at 2.23 to 2.25 Å) [NbO₆ octahedron, uneven bonds, angles 82 to 101°]", "O1 and O7": "1 Ti at 1.93 to 2.02 Å, 1 Nb at 2.06 to 2.11 Å (Ti–O–Nb 172 to 179°) and 4 Ba at 2.88 to 3.13 Å", "O2": "2 Nb at 1.91 and 2.23 Å (170° apart) and 4 Ba (2 at 2.91, 1 at 2.97 and 1 at 3.44 Å)", "O3 and O6": "1 Nb at 1.84 Å and 4 Ba at 2.66 to 2.97 Å", "O4": "2 Nb at 1.96 and 2.25 Å (173° apart) and 4 Ba (1 at 2.82, 2 at 2.89 and 1 at 3.07 Å)", "O5": "2 Ti at 1.96 and 2.03 Å (84° apart) and 4 Ba (1 at 2.84, 1 at 2.85 and 2 at 2.90 Å)", "O8": "2 Ti at 1.98 and 2.00 Å (179° apart) and 4 Ba (1 at 2.85, 1 at 2.88 and 2 at 2.90 Å)"}, "shortest_distances_of_other_pairs_Å": {"Ti–Ti": 2.67, "Ba–Ti": 3.37, "Ba–Nb": 3.44, "Ba–Ba": 3.83}, "lowest_mixture_of_other_formulas": [{"formula": "Ba5Nb4O15", "space_group": "P-3m1", "share_of_atoms": 0.615, "formation_energy_eV_per_atom": -3.21, "structure_is_from": "the Materials Project"}, {"formula": "BaTiO3", "space_group": "R3m", "share_of_atoms": 0.385, "formation_energy_eV_per_atom": -3.408, "structure_is_from": "the Materials Project"}], "energy_above_that_mixture_meV_per_atom": 20}, "notes_on_the_results": {"notes": ["Through its 12 O, each Ba shares faces with 6 to 7 Ba, 0 to 7 Ti and 1 to 6 Nb, and corners with 9 to 12 Ba, 0 to 3 Ti and 0 to 3 Nb. Through its 6 O, Ti1 shares faces with 8 Ba, and corners with 3 Ti (Ti–O–Ti 179°) and 3 Nb. Through its 6 O, Ti2 shares faces with 7 Ba and 1 Ti, and corners with 3 Ba and 3 Ti (Ti–O–Ti 179°). Through its 6 O, Ti3 shares faces with 7 Ba and 1 Ti, and corners with 3 Ba and 3 Nb. Through their 6 O, Nb1 and Nb2 each share faces with 8 Ba, and corners with 3 Ti and 3 Nb (Nb–O–Nb 170 to 173°). Through its 6 O, Nb3 shares faces with 8 Ba, and corners with 3 Nb (Nb–O–Nb 170°). Through its 6 O, Nb4 shares faces with 7 Ba, and corners with 3 Ba and 3 Nb (Nb–O–Nb 173°).", "No moments survive from a start with parallel spins.", "The band gap is direct, at Γ."]}, "run_times": {"relaxation_and_ground_state": ["The learned potential PET-MAD, first guess at the structure, which DFT may not use (39 atoms): 18 s on 4 vCPUs (AMD EPYC).", "r²SCAN single point, 2 runs (39 atoms): 19 s (36 k-points, spin-polarised) and 24 s (98 k-points) on 16 vCPUs (AMD EPYC).", "r²SCAN relaxation (39 atoms, 36 k-points, 9 steps): 34 s on 16 vCPUs (AMD EPYC).", "r²SCAN single point with band energies, 2 runs (39 atoms, 36 k-points): 15 s (bands at 8 k-points) and 24 s (bands at 33 k-points) on 16 vCPUs (AMD EPYC).", "Together these used 32 vCPU-minutes."]}}